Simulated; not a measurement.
{"formula": "YbNi4Au", "space_group": "F-43m", "property": "surface energy and work function", "of": {"face": "(1 0 0)", "termination": "half a plane of Au, with 2 Ni at 0.87 Å beneath it as cut"}, "method": {"name": "r²SCAN on a slab", "program": "dft", "known_error": "In our r²SCAN tests on four faces of Fe and Ni, work functions were 0.25 to 1.0 eV too low, and Fe's mean surface energy matched measurement; other magnets' are untested."}, "notes": ["The slab was started in the crystal's magnetic order, and no other was tried at the face.", "Its f electrons can settle in other orbitals than the crystal's, which isn't checked directly. In our tests that moved a metal's surface energy by about 0.1 J/m², and made an oxide's far too high.", "The surface stress is rough: in our test on one face of a metal, it went from 0.8 to 1.9 N/m with the mesh and the thickness.", "The moments are sizes, for each element's outermost atoms, however deep those lie. Each is within a sphere whose radius is about 0.4 of its atom's shortest bond, so a change in that bond at the face changes the value by that alone.", "The cut leaves half of one plane on each side, and a face that ends in a whole plane can have very different values.", "The cut breaks 25.3 Ni–Au (2.86 Å), 16.9 Ni–Ni (2.45 Å), 16.9 Yb–Ni (2.86 Å) and 8.4 Yb–Au (2.98 Å) bonds per nm², for the two new faces together.", "The slab is bare and stoichiometric. A learned potential (PET-OMat) chose its cut and starting positions, from which r²SCAN relaxed it. A reconstruction may have been missed, and no other thickness was tried.", "The values leave out spin–orbit coupling.", "The remaining notes are on the crystal's structure and ground state.", "r²SCAN binds trivalent Yb too weakly, by about 0.6 eV for each Yb atom beyond its usual error, and divalent YbCl₂ by 0.4, in our tests against measurement. It also puts Yb's filled 4f levels too high, which narrows the gap of a compound of divalent Yb or closes it.", "r²SCAN can give a metal moments that are too large, or that the real one lacks, and can choose the wrong order."], "caution": "Some of these results are doubtful; see the notes after them.", "structure": {"cell": {"a": 6.89}, "sites": [["Yb", "4a", 0, 0, 0], ["Ni", "16e", 0.6244, 0.6244, 0.6244], ["Au", "4c", 0.25, 0.25, 0.25]], "relaxed_in": "r²SCAN", "starting_structure": "a calculated one from the Materials Project", "slab": {"atoms": 36, "thickness_A": 10.3, "surface_cell": {"a": 6.89, "b": 6.89, "gamma": 90.0}}}, "values": {"surface_energy_J_per_m2": 1.88, "work_function_eV": 4.65, "tensile_surface_stress_averaged_over_directions_N_per_m": 1.0, "outer_atoms_move_out_from_slab_middle_A": {"Au": -0.23}, "moment_within_spheres_of_topmost_atoms_μB": {"Ni": 0.57, "Yb": 0.43}, "their_moment_within_spheres_in_the_crystal_μB": {"Ni": 0.49, "Yb": 0.53}}, "ground_state": {"method": "r²SCAN", "program": "dft", "energy_above_hull_meV_per_atom": 67, "magnetic_order": "ferromagnetic", "kind_of_order_is_decided_in_this_method": false}, "notes_on_the_results": {"notes": ["Those differ slightly, which adds to the error of any difference between the runs, and can by itself fail a check.", "Another cut of this face gives 1.97 J/m², as the mean of its two sides.", "The remaining notes are on the crystal's structure and ground state.", "The magnetic order is undecided, since the lowest states are too close to rank with confidence.", "Spin–orbit coupling takes the ground state's density of states at the Fermi level from 1.56 to 1.98 per eV per atom. So large a change may come from a sharp peak, and is then unreliable."]}, "run_times": {"this_property": ["The learned potential PET-OMat, first guess at the structure, which DFT may not use (6 atoms): 9 s on 4 vCPUs (AMD EPYC).", "The learned potential PET-OMat, screening and relaxations of candidate slabs, 3 runs (at most 96 atoms): from 31 s (1 face) to 3.1 min (7 faces) on 16 vCPUs, summing to 4.2 min.", "r²SCAN relaxation in a fixed cell, 3 runs (spin-polarised, cell with vacuum, 5 steps): from 63 s (18 atoms, 64 k-points) to 3.6 min (30 atoms, 48 k-points) on 16 vCPUs (AMD EPYC), summing to 7.7 min.", "r²SCAN single point, 2 runs (18 atoms, 144 k-points, spin-polarised, cell with vacuum): 9.6 to 22 min each on 16 vCPUs (AMD EPYC).", "r²SCAN single point (30 atoms, 96 k-points, spin-polarised, cell with vacuum): 65 min on 32 vCPUs (Intel Xeon).", "r²SCAN single point, 2 runs (6 atoms, spin-polarised): 2.5 min (2,448 k-points) and 3.2 min (2,736 k-points) on 4 vCPUs (AMD EPYC).", "r²SCAN single point, 4 runs (spin-polarised): from 80 s (6 atoms, 2,592 k-points) to 4.3 min (30 atoms, 96 k-points, cell with vacuum) on 16 vCPUs (AMD EPYC), summing to 9.6 min.", "r²SCAN relaxation in a fixed cell (18 atoms, 64 k-points, spin-polarised, cell with vacuum, 5 steps): 41 min on 16 vCPUs (AMD EPYC).", "r²SCAN relaxation in a fixed cell (30 atoms, 48 k-points, spin-polarised, cell with vacuum, 5 steps): 4.6 h on 32 vCPUs (AMD EPYC).", "r²SCAN relaxation in a fixed cell, with its SCF unconverged (30 atoms, 48 k-points, spin-polarised, cell with vacuum): 18 min on 16 vCPUs (AMD EPYC).", "r²SCAN single point, with its SCF unconverged (30 atoms, 96 k-points, spin-polarised, cell with vacuum): 38 min on 16 vCPUs (AMD EPYC).", "Together these used 221 vCPU-hours.", "These runs were for 5 cuts of its faces together."]}}